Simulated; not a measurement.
{"formula": "CuMnCr2O6", "space_group": "R3", "property": "magnetic ground state among collinear orders", "method": {"name": "r²SCAN+U (U = 1.7 eV on Mn and 1 eV on Cr)", "program": "dft", "known_error": "On oxides and halides with a U in our tests, it told rightly whether a magnet has a net moment or is an antiferromagnet in 158 of 184, missed measured ordered moments by 0.3 μB on average, and gave an order to 10 of 11 that really have none. Its competing phases and elements may have used any of our builds. Put on one zero, their energies agreed within 0.13 meV per atom in nine of ten, but about one magnetic run in fifty ended in another state."}, "notes": ["The moments are spins alone, and a site's is that within a sphere whose radius is about 0.4 of its atom's shortest bond.", "A label such as Cr1 counts that element's sites, in the structure's order.", "The polarisation is averaged over about 0.1 eV.", "r²SCAN binds monovalent Cu in oxides too weakly against divalent Cu and the metal, by about 0.1 eV for each Cu atom in our test against measurement. So it makes Cu₂O unstable against CuO and Cu, though the real one is stable."], "caution": "Some of these results are doubtful; see the notes after them.", "values": {"magnetic_order": "ferrimagnetic", "kind_of_order_is_decided_in_this_method": true, "net_moment_μB_per_formula_unit": 8.0, "magnetisation_T": 0.96, "site_moments_μB": {"Cu": -0.64, "Mn": 2.83, "Cr1": 2.42, "Cr2": 2.37, "O1": [-0.05, -0.08, -0.14], "O2": [-0.02, -0.07, -0.1]}, "spin_polarisation_at_fermi_level_percent": 100, "whole_band_gap_of_the_insulating_spin_eV": 2.79, "list_of_orders": [{"order": "parallel spins on Mn, Cr1 and Cr2 with Cu opposed", "energy_meV_per_magnetic_atom": 0}, {"order": "spins opposed in all of the Cr1–Mn pairs at 2.67 Å, none of the Cr2–Mn pairs at 2.89 Å, all of the Cr1–Cr2 pairs at 3.56 Å, all at 3.62 Å and all at 3.64 Å", "energy_meV_per_magnetic_atom": 24}, {"order": "spins opposed in all of the Cr1–Mn pairs at 2.67 Å, none of the Cr2–Mn pairs at 2.89 Å, none of the Cr1–Cr2 pairs at 3.56 Å, none at 3.62 Å and half at 3.64 Å", "energy_meV_per_magnetic_atom": 24}, {"order": "Cr opposed to Mn (spins opposed in all of the Cr1–Mn pairs at 2.67 Å, all of the Cr2–Mn pairs at 2.89 Å, none of the Cr1–Cr2 pairs at 3.56 Å, none at 3.62 Å and none at 3.64 Å)", "energy_meV_per_magnetic_atom": 38}]}, "structure": {"cell": {"a": 4.974, "c": 13.543}, "sites": [["Cu", "3a", 0, 0, 0], ["Mn", "3a", 0, 0, 0.4896], ["Cr", "3a", 0, 0, 0.2924], ["Cr", "3a", 0, 0, 0.7975], ["O", "9b", 0.0124, 0.3008, 0.3951], ["O", "9b", 0.0225, 0.6732, 0.5564]], "relaxed_in": "r²SCAN+U (U = 1.7 eV on Mn and 1 eV on Cr)", "starting_structure": "a calculated one from the Alexandria database"}, "ground_state": {"method": "r²SCAN+U", "program": "dft", "energy_above_hull_meV_per_atom": 24}, "notes_on_the_results": {"notes": ["By their coarse meshes of k-points, the list's energies can be several meV off.", "Spins are parallel out to 2.67 Å, and opposed in all of the Cr2–Cu pairs at 2.74 Å and in none of the Cr2–Mn pairs at 2.89 Å.", "This is the lowest state found from 33 collinear starts. The list's distances and energies, per Cu or Mn or Cr atom, are from rougher runs with fewer k-points, on the structure relaxed from parallel spins. With the two compared states relaxed and with the full k-points, the best other state whose large spins aren't parallel lies 20 meV per Cu or Mn or Cr atom higher. The list leaves out further states, from +26 up.", "In its magnetic order, a distortion strains the crystal by up to 1.6% and shifts atoms by up to 0.05 Å, which is averaged out in the structure that is given. Before that averaging, Cu has 6 O at 1.94 to 2.25 Å; Cr1 has 6 O at 1.94 to 2.06 Å; Mn has 6 O at 1.89 to 1.96 Å.", "The electrons with a U may settle in several states, and this is the lowest that a search found in this cell.", "It is a half-metal, with its gap in the minority spin.", "The crystal comes out as a metal with its U, which suits insulators: a U favours moments, and an order of charges or orbitals that would open a gap can be missed."]}}